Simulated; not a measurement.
{"formula": "Nb2VRh", "space_group": "P4_2/mmc", "property": "electric field gradients and quadrupole couplings", "method": {"name": "r²SCAN", "program": "dft", "known_error": "In our tests on 74 crystals, none a known magnet or with a U, 83 quadrupole couplings lay typically 10% from the measured ones, but small ones can be far off, and in four salts with nearly degenerate d orbitals Fe's Mössbauer splittings were mostly 1.6 to 3 times too large."}, "notes": ["The gradients are for atoms at rest. Vzz is the tensor's principal value of largest size. A coupling is the size of eQVzz/h, for the isotope's tabulated quadrupole moment Q (Stone, IAEA, INDC(NDS)-0833, 2021).", "The gradients are those of the magnetic state, whose order, uneven filling of the orbitals or slight distortion can give a site a gradient or an asymmetry that the structure's symmetry forbids. Where it makes a site's atoms differ, the largest is given. An NQR line leaves out the hyperfine field of that order, which would split it."], "caution": "Some of these results are doubtful; see the notes after them.", "structure": {"cell": {"a": 5.054, "c": 5.016}, "sites": [["Nb", "4j", 0.2521, 0, 0], ["V", "2f", 0.5, 0.5, 0.25], ["Rh", "2c", 0, 0.5, 0]], "relaxed_in": "r²SCAN", "starting_structure": "a calculated one from the Open Quantum Materials Database"}, "values": {"sites": {"Nb": {"Vzz_1e21_V_per_m2": 12.3, "asymmetry": 0.14, "Vzz_axis": "at right angles to c (towards a neighbouring Nb)", "isotope": "93Nb", "quadrupole_coupling_size_MHz": 95.3, "highest_NQR_line_MHz": 15.8}, "V": {"Vzz_1e21_V_per_m2": 0.15, "asymmetry": 0.0, "isotope": "51V", "quadrupole_coupling_size_MHz": 0.192, "highest_NQR_line_MHz": 0.041}, "Rh": {"Vzz_1e21_V_per_m2": 1.93, "asymmetry": 0.69}}}, "ground_state": {"method": "r²SCAN", "program": "dft", "energy_above_hull_meV_per_atom": 64, "magnetic_order": "antiferromagnetic"}, "notes_on_the_results": {"notes": ["Among the atoms of Nb, Vzz lies along 2 different directions.", "By Löwdin's projections, Nb's d orbitals hold 4.37 electrons, and dxy + dx²−y² − (dxz + dyz)/2 − dz² is −0.39, with z along the axis of Vzz. These counts move charge from anions to cations, so they compare only between sites with like neighbours, and to about 0.03 electron. A positive imbalance makes Vzz more positive, but uneven p orbitals, which aren't counted, often outweigh it.", "At V and Rh, a coarser mesh of k-points may change the gradient by up to a quarter, or by 0.04 × 10²¹ V/m² where it is small.", "The remaining notes are on the crystal's structure and ground state.", "Only some starts reach its moments, and DFT often gives such a metal moments that the real one lacks, so this one's may not be real."]}, "run_times": {"this_property": ["r²SCAN single point with electric field gradients, 2 runs (8 atoms, spin-polarised): 2.5 min (3,136 k-points) and 3.5 min (1,458 k-points) on 16 vCPUs (Intel Xeon).", "r²SCAN single point (8 atoms, 686 k-points, spin-polarised): 4.1 min on 4 vCPUs (Intel Xeon).", "Together these used 1.9 vCPU-hours."]}}